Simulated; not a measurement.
{"formula": "Na2BaOTe", "space_group": "P4/mmm", "property": "effective masses", "method": {"name": "r²SCAN+rVV10 without spin–orbit coupling or phonons, as the bare bands' conductivity masses, averaged over each edge's carriers at 300 K", "program": "The DFT code and BoltzTraP2 26.3.1", "known_error": "In our tests against HSE06 with spin–orbit coupling, r²SCAN's mean masses were 8% off for the electrons of 12 semiconductors and 13% off for the holes of nine, which were mostly too light."}, "notes": ["A carrier's mass is the harmonic mean over directions.", "The distance to the next band is the least at one k-point, among the states within 0.1 eV of the edge.", "Spin–orbit coupling on its heavy atoms can change the masses markedly.", "Values are capped at 50 mₑ. A heavier mass is only rough, and the interpolation's noise can make it far too light.", "The remaining notes are on the crystal's structure and ground state.", "The gap in r²SCAN+rVV10 is typically 20 to 30% too narrow, by our tests."], "structure": {"cell": {"a": 4.9, "c": 5.147}, "sites": [["Na", "2e", 0, 0.5, 0.5], ["Ba", "1a", 0, 0, 0], ["O", "1b", 0, 0, 0.5], ["Te", "1c", 0.5, 0.5, 0]], "relaxed_in": "r²SCAN+rVV10", "starting_structure": "a calculated one from the Alexandria database"}, "values": {"electron_mass_mₑ": 0.4, "electron_masses_by_direction_mₑ": {"in the ab plane": 0.28, "along c": 2.6}, "electron_density_of_states_mass_mₑ": 0.58, "effective_density_of_conduction_states_at_300_K_per_cm3": 1.1e+19, "conduction_bottom_at": "Γ", "distance_to_the_next_conduction_band_eV": 0.73, "hole_mass_mₑ": 0.85, "hole_masses_by_direction_mₑ": {"in the ab plane": "over 50", "along c": 0.29}, "hole_density_of_states_mass_mₑ": 7.4, "effective_density_of_valence_states_at_300_K_per_cm3": 5.1e+20, "valence_top_at": "Γ", "distance_to_the_next_valence_band_eV": 0.52}, "ground_state": {"method": "r²SCAN+rVV10", "program": "dft", "energy_above_hull_meV_per_atom": 50, "magnetic_order": "none"}, "notes_on_the_results": {"notes": ["Holes, whose edge lies at Γ: 260 mₑ in the ab plane and 0.29 along c, with a harmonic mean of 0.85. Their density-of-states mass, with all bands and valleys, is 7.41 mₑ. At the edge's own wavevector, the next band lies 0.59 eV lower. Among the states within 0.1 eV of the edge, that vertical distance falls to about 0.52 eV."]}, "run_times": {"this_property": ["r²SCAN+rVV10 single point with band energies, 5 runs (5 atoms, 5×5×5 k-mesh): from 6 s (bands at 1 k-point) to 12 s (bands at 50 k-points) on 4 vCPUs (Intel Xeon), summing to 51 s.", "r²SCAN+rVV10 single point with band energies, 2 runs (5 atoms, 5×5×5 k-mesh, bands at 320 k-points): 7 to 8 s each on 16 vCPUs (Intel Xeon).", "BoltzTraP2, band interpolation and Boltzmann transport (5 atoms, 2 bands, 619 irreducible k-points): 21 s on 4 vCPUs (Intel Xeon).", "Together these used 8.8 vCPU-minutes."]}}